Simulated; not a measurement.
{"material": "monolayer GaS on TiN(110)", "family": "contacts to monolayer semiconductors", "design": {"channel": "GaS", "contact": "TiN", "face": "(110)"}, "system": "monolayer GaS on TiN(110)", "channel": "GaS", "contact": "TiN", "contact_structure": "rock salt", "contact_face": "(110)", "method": "One unstrained sheet on a slab of the contact, relaxed in r²SCAN+rVV10 by our DFT code, with 0.1 eV of Gaussian smearing, from a structure that the learned potential PET-MAD had chosen and relaxed. The free sheet's HSE06 band edges, with spin–orbit shifts from r²SCAN in VASP, are placed by the electrostatic potential at the sheet's innermost atoms. The values are the cells' weighted mean.", "check_against_measurements": {"summary": "Against published spectra of 18 monolayers on clean conductors (such as those of Bruix et al.), hole barriers were 0.20 eV off (root mean square, and 0.64 at worst), and the change from one channel to another 0.13 eV off, while three monolayer transistors' electron barriers (Xing et al. and Liu et al.) were 0.16 to 0.63 eV under the calculated ones. The change from one contact to another is much less sure: in those spectra it was 0.23 eV off, no better than predicting no change (0.20), and in devices, mostly of thicker flakes that were calculated as one sheet, it was 0.34 eV off against 0.42, a gain that rests on one laboratory's series, with only 5 of 14 large calculated changes measured at half their size or more. One more measured contact gave no result, as its relaxation didn't settle. A later comparison, with one spectrum each of MoSSe, WSSe, PtTe₂, phosphorene, arsenene and PbI₂ (such as that of Sakano et al.), was worse: their hole barriers were 0.38 eV off (0.73 for phosphorene), and a change of channel 0.41 eV, against 0.73 for predicting none. Beyond those, only the dichalcogenides of Mo and W, PtSe₂, InSe and GaSe were compared. The other properties, the metallic compounds and most of the other contacts weren't.", "properties": {"electron barrier": {"bar": "missed, with an error of 0.23 eV in a change of contact in spectra, against 0.20 for predicting no change, though it met the bar in devices and, over all the spectra, for a change of channel", "least_change_taken_as_resolved": "0.45 eV"}, "hole barrier": {"bar": "missed, with an error of 0.23 eV in a change of contact in spectra, against 0.20 for predicting no change, though it met the bar in devices and, over all the spectra, for a change of channel", "least_change_taken_as_resolved": "0.45 eV"}}, "failed": {"a barrier's change between two contacts, against spectra": "an error in a change of 0.23 eV, against a bar of 0.40 and 0.20 for predicting no change, though it beat that against devices"}}, "limits": "This is an ideal, clean and static contact to an undoped sheet, unlike a metal that is evaporated straight onto one. The free sheet's edges are moved rigidly, which leaves out the contact's screening of the gap and the mixing of their states. Barriers read from transistors can be far lower. Only pure Fe, Co and Ni have spin, and no charge density wave is looked for. The sheet can shift one thin slab's work function by up to about 0.3 eV.", "caution": "Some of these results are doubtful; see the notes after them.", "definitions": "The electron barrier is the sheet's conduction edge less the Fermi level, and the hole barrier the Fermi level less its valence edge. The spacing is between the two facing planes of atoms. The work of separation parts the two without letting either relax.", "free_sheet": {"structure": "GaSe type", "lattice_A": [3.576, 3.576], "ionisation_energy_eV": 6.808, "electron_affinity_eV": 3.534}, "values": {"electron_barrier_eV": 0.979, "hole_barrier_eV": 2.295, "work_function_of_slab_underside_eV": 3.096, "vacuum_level_change_on_adding_sheet_eV": 1.459, "rigid_work_of_separation_J_per_m2": 1.758, "spacing_between_outer_planes_A": 2.358}, "cells": [{"contact_thickness": "6 planes", "contact_strains": [0.0366, -0.0125], "area_A2": 77.52, "weight": 0.5, "values": {"electron_barrier_eV": 1.0, "hole_barrier_eV": 2.274, "work_function_of_slab_underside_eV": 3.082, "vacuum_level_change_on_adding_sheet_eV": 1.497, "rigid_work_of_separation_J_per_m2": 1.747, "spacing_between_outer_planes_A": 2.359}, "largest_force_eV_per_A": 0.043, "structure_from_learned_potential": {"cell_A": [[0.0, 6.194, 0.0], [-12.516, -3.097, 0.0], [0.0, 0.0, 28.512]], "symbols": ["Ga", "Ga", "S", "S", "Ga", "Ga", "S", "S", "Ga", "Ga", "S", "S", "Ga", "Ga", "S", "S", "Ga", "Ga", "S", "S", "Ga", "Ga", "S", "S", "Ga", "Ga", "S", "S", "Ti", "Ti", "Ti", "Ti", "Ti", "Ti", "N", "N", "N", "N", "N", "N", "Ti", "Ti", "Ti", "Ti", "Ti", "Ti", "N", "N", "N", "N", "N", "N", "Ti", "Ti", "Ti", "Ti", "Ti", "Ti", "N", "N", "N", "N", "N", "N", "Ti", "Ti", "Ti", "Ti", "Ti", "Ti", "N", "N", "N", "N", "N", "N", "Ti", "Ti", "Ti", "Ti", "Ti", "Ti", "N", "N", "N", "N", "N", "N", "Ti", "Ti", "Ti", "Ti", "Ti", "Ti", "N", "N", "N", "N", "N", "N"], "positions_A": [[-16.033, -0.56, 20.401], [-15.988, -0.571, 17.956], [-16.022, 1.484, 21.492], [-16.139, 1.454, 16.664], [-12.445, -0.543, 20.431], [-12.439, -0.551, 18.001], [-12.447, 1.498, 21.512], [-12.459, 1.474, 16.605], [-14.234, 2.45, 20.352], [-14.269, 2.436, 17.843], [-14.241, 4.546, 21.404], [-14.18, 4.568, 16.929], [-8.857, -0.553, 20.412], [-8.896, -0.559, 17.972], [-8.868, 1.488, 21.5], [-8.763, 1.46, 16.635], [-10.657, 2.446, 20.354], [-10.629, 2.43, 17.841], [-10.651, 4.545, 21.404], [-10.687, 4.569, 16.944], [-5.278, -0.607, 20.367], [-5.338, -0.625, 17.896], [-5.301, 1.462, 21.438], [-5.169, 1.451, 16.799], [-7.093, 2.478, 20.359], [-7.032, 2.46, 17.88], [-7.071, 4.555, 21.427], [-7.19, 4.554, 16.841], [0.001, -0.036, 14.232], [-4.173, -0.016, 14.24], [-8.345, 0.022, 14.239], [0.001, 3.128, 14.234], [-4.168, 3.112, 14.24], [-8.343, 3.073, 14.238], [-6.267, -0.005, 14.281], [-10.435, -0.007, 14.281], [-2.078, 3.089, 14.282], [-6.248, 3.091, 14.283], [-10.427, 3.091, 14.283], [-2.089, -0.005, 14.284], [-10.427, 1.548, 12.979], [-2.089, 4.644, 12.981], [-6.265, -1.549, 12.986], [-10.431, -1.551, 12.993], [-2.083, 1.547, 12.992], [-6.249, 1.548, 12.984], [-4.174, 4.646, 12.927], [-8.346, -1.55, 12.94], [0.0, 1.545, 12.94], [-4.17, 1.547, 12.939], [-8.342, 1.55, 12.922], [-0.0, 4.647, 12.912], [-8.344, 0.0, 11.426], [0.0, 3.097, 11.426], [-4.172, 3.097, 11.426], [-8.344, 3.097, 11.426], [0.0, 0.0, 11.426], [-4.172, 0.0, 11.426], [-2.086, 3.097, 11.397], [-6.258, 3.097, 11.397], [-10.43, 3.097, 11.397], [-2.086, 0.0, 11.397], [-6.258, 0.0, 11.397], [-10.43, 0.0, 11.397], [-6.258, -1.548, 9.909], [-10.43, -1.548, 9.909], [-2.086, 1.548, 9.909], [-6.258, 1.548, 9.909], [-10.43, 1.548, 9.909], [-2.086, 4.645, 9.909], [0.0, 1.548, 9.942], [-4.172, 1.548, 9.942], [-8.344, 1.548, 9.942], [0.0, 4.645, 9.942], [-4.172, 4.645, 9.942], [-8.344, -1.548, 9.942], [-4.172, 3.097, 8.365], [-8.344, 3.097, 8.365], [0.0, 0.0, 8.365], [-4.172, 0.0, 8.365], [-8.344, 0.0, 8.365], [0.0, 3.097, 8.365], [-10.43, 3.097, 8.414], [-2.086, 0.0, 8.414], [-6.258, 0.0, 8.414], [-10.43, 0.0, 8.414], [-2.086, 3.097, 8.414], [-6.258, 3.097, 8.414], [-2.086, 1.548, 7.159], [-6.258, 1.548, 7.159], [-10.43, 1.548, 7.159], [-2.086, 4.645, 7.159], [-6.258, -1.548, 7.159], [-10.43, -1.548, 7.159], [-8.344, 1.548, 7.0], [0.0, 4.645, 7.0], [-4.172, 4.645, 7.0], [-8.344, -1.548, 7.0], [0.0, 1.548, 7.0], [-4.172, 1.548, 7.0]]}, "structure_after_dft": {"cell_A": [[0.0, 6.194, 0.0], [-12.516, -3.097, 0.0], [0.0, 0.0, 28.512]], "symbols": ["Ga", "Ga", "S", "S", "Ga", "Ga", "S", "S", "Ga", "Ga", "S", "S", "Ga", "Ga", "S", "S", "Ga", "Ga", "S", "S", "Ga", "Ga", "S", "S", "Ga", "Ga", "S", "S", "Ti", "Ti", "Ti", "Ti", "Ti", "Ti", "N", "N", "N", "N", "N", "N", "Ti", "Ti", "Ti", "Ti", "Ti", "Ti", "N", "N", "N", "N", "N", "N", "Ti", "Ti", "Ti", "Ti", "Ti", "Ti", "N", "N", "N", "N", "N", "N", "Ti", "Ti", "Ti", "Ti", "Ti", "Ti", "N", "N", "N", "N", "N", "N", "Ti", "Ti", "Ti", "Ti", "Ti", "Ti", "N", "N", "N", "N", "N", "N", "Ti", "Ti", "Ti", "Ti", "Ti", "Ti", "N", "N", "N", "N", "N", "N"], "positions_A": [[-15.877, -0.399, 20.292], [-15.851, -0.492, 17.851], [-15.861, 1.67, 21.258], [-16.215, 1.444, 16.443], [-12.365, -0.382, 20.515], [-12.418, -1.508, 18.463], [-12.335, 1.681, 21.493], [-12.431, 1.667, 16.453], [-13.926, 2.754, 20.143], [-14.232, 2.496, 17.702], [-14.215, 4.694, 21.452], [-14.06, 4.695, 16.842], [-8.786, -0.434, 20.341], [-8.91, -0.51, 17.924], [-8.755, 1.628, 21.34], [-8.692, 1.471, 16.523], [-10.625, 2.618, 20.236], [-10.684, 2.493, 17.77], [-10.497, 4.651, 21.412], [-10.675, 4.657, 16.92], [-5.14, -0.506, 20.171], [-5.299, -0.59, 17.725], [-5.199, 1.577, 21.2], [-5.068, 1.51, 16.699], [-7.003, 2.576, 20.17], [-6.985, 2.506, 17.713], [-6.941, 4.654, 21.217], [-7.22, 4.616, 16.737], [0.002, -0.055, 14.314], [-4.184, -0.026, 14.295], [-8.316, 0.035, 14.304], [-0.003, 3.165, 14.345], [-4.199, 3.126, 14.299], [-8.329, 3.068, 14.294], [-6.255, 0.001, 14.298], [-10.429, 0.007, 14.3], [-2.083, 3.104, 14.291], [-6.26, 3.096, 14.296], [-10.424, 3.1, 14.287], [-2.085, 0.002, 14.285], [-10.425, 1.55, 13.005], [-2.091, 4.648, 13.002], [-6.264, -1.547, 13.004], [-10.431, -1.54, 13.058], [-2.084, 1.555, 13.049], [-6.249, 1.55, 13.0], [-4.175, 4.646, 12.952], [-8.345, -1.548, 12.98], [0.0, 1.56, 13.001], [-4.17, 1.544, 12.975], [-8.34, 1.548, 12.954], [0.0, 4.642, 12.953], [-8.344, 0.0, 11.492], [0.0, 3.097, 11.492], [-4.172, 3.097, 11.492], [-8.344, 3.097, 11.492], [0.0, 0.0, 11.492], [-4.172, 0.0, 11.492], [-2.086, 3.097, 11.426], [-6.258, 3.097, 11.426], [-10.43, 3.097, 11.426], [-2.086, 0.0, 11.426], [-6.258, 0.0, 11.426], [-10.43, 0.0, 11.426], [-6.258, -1.548, 9.94], [-10.43, -1.548, 9.94], [-2.086, 1.548, 9.94], [-6.258, 1.548, 9.94], [-10.43, 1.548, 9.94], [-2.086, 4.645, 9.94], [0.0, 1.548, 9.982], [-4.172, 1.548, 9.982], [-8.344, 1.548, 9.982], [0.0, 4.645, 9.982], [-4.172, 4.645, 9.982], [-8.344, -1.548, 9.982], [-4.172, 3.097, 8.381], [-8.344, 3.097, 8.381], [0.0, 0.0, 8.381], [-4.172, 0.0, 8.381], [-8.344, 0.0, 8.381], [0.0, 3.097, 8.381], [-10.43, 3.097, 8.46], [-2.086, 0.0, 8.46], [-6.258, 0.0, 8.46], [-10.43, 0.0, 8.46], [-2.086, 3.097, 8.46], [-6.258, 3.097, 8.46], [-2.086, 1.548, 7.187], [-6.258, 1.548, 7.187], [-10.43, 1.548, 7.187], [-2.086, 4.645, 7.187], [-6.258, -1.548, 7.187], [-10.43, -1.548, 7.187], [-8.344, 1.548, 7.039], [0.0, 4.645, 7.039], [-4.172, 4.645, 7.039], [-8.344, -1.548, 7.039], [0.0, 1.548, 7.039], [-4.172, 1.548, 7.039]]}}, {"contact_thickness": "7 planes", "contact_strains": [0.0366, -0.0125], "area_A2": 77.52, "weight": 0.5, "values": {"electron_barrier_eV": 0.959, "hole_barrier_eV": 2.316, "work_function_of_slab_underside_eV": 3.11, "vacuum_level_change_on_adding_sheet_eV": 1.421, "rigid_work_of_separation_J_per_m2": 1.768, "spacing_between_outer_planes_A": 2.357}, "largest_force_eV_per_A": 0.038, "structure_from_learned_potential": {"cell_A": [[0.0, 6.194, 0.0], [-12.516, -3.097, 0.0], [0.0, 0.0, 29.992]], "symbols": ["Ga", "Ga", "S", "S", "Ga", "Ga", "S", "S", "Ga", "Ga", "S", "S", "Ga", "Ga", "S", "S", "Ga", "Ga", "S", "S", "Ga", "Ga", "S", "S", "Ga", "Ga", "S", "S", "Ti", "Ti", "Ti", "Ti", "Ti", "Ti", "N", "N", "N", "N", "N", "N", "Ti", "Ti", "Ti", "Ti", "Ti", "Ti", "N", "N", "N", "N", "N", "N", "Ti", "Ti", "Ti", "Ti", "Ti", "Ti", "N", "N", "N", "N", "N", "N", "Ti", "Ti", "Ti", "Ti", "Ti", "Ti", "N", "N", "N", "N", "N", "N", "Ti", "Ti", "Ti", "Ti", "Ti", "Ti", "N", "N", "N", "N", "N", "N", "Ti", "Ti", "Ti", "Ti", "Ti", "Ti", "N", "N", "N", "N", "N", "N", "Ti", "Ti", "Ti", "Ti", "Ti", "Ti", "N", "N", "N", "N", "N", "N"], "positions_A": [[-16.032, -0.57, 21.884], [-15.987, -0.573, 19.439], [-16.021, 1.474, 22.975], [-16.139, 1.453, 18.148], [-12.445, -0.552, 21.912], [-12.439, -0.549, 19.481], [-12.446, 1.489, 22.992], [-12.459, 1.476, 18.088], [-14.235, 2.44, 21.833], [-14.27, 2.438, 19.326], [-14.24, 4.536, 22.886], [-14.179, 4.57, 18.409], [-8.858, -0.562, 21.894], [-8.896, -0.56, 19.455], [-8.868, 1.479, 22.983], [-8.763, 1.46, 18.12], [-10.656, 2.437, 21.834], [-10.628, 2.433, 19.323], [-10.651, 4.536, 22.885], [-10.686, 4.572, 18.425], [-5.278, -0.617, 21.85], [-5.339, -0.627, 19.38], [-5.3, 1.453, 22.922], [-5.168, 1.449, 18.282], [-7.092, 2.467, 21.843], [-7.03, 2.458, 19.363], [-7.072, 4.545, 22.911], [-7.189, 4.552, 18.324], [0.003, -0.035, 15.714], [-4.171, -0.015, 15.722], [-8.344, 0.022, 15.72], [0.003, 3.128, 15.715], [-4.166, 3.112, 15.721], [-8.34, 3.074, 15.719], [-6.265, -0.004, 15.762], [-10.433, -0.006, 15.76], [-2.076, 3.091, 15.761], [-6.246, 3.093, 15.764], [-10.425, 3.092, 15.764], [-2.087, -0.004, 15.766], [-10.425, 1.549, 14.46], [-2.086, 4.646, 14.461], [-6.262, -1.548, 14.467], [-10.428, -1.55, 14.473], [-2.082, 1.547, 14.473], [-6.248, 1.55, 14.465], [-4.172, 4.646, 14.412], [-8.344, -1.55, 14.425], [0.002, 1.545, 14.424], [-4.168, 1.548, 14.424], [-8.34, 1.55, 14.407], [0.002, 4.647, 14.397], [-8.344, 0.0, 12.911], [0.0, 3.097, 12.911], [-4.172, 3.097, 12.911], [-8.344, 3.097, 12.911], [0.0, 0.0, 12.911], [-4.172, 0.0, 12.911], [-2.086, 3.097, 12.874], [-6.258, 3.097, 12.874], [-10.43, 3.097, 12.874], [-2.086, 0.0, 12.874], [-6.258, 0.0, 12.874], [-10.43, 0.0, 12.874], [-6.258, -1.548, 11.404], [-10.43, -1.548, 11.404], [-2.086, 1.548, 11.404], [-6.258, 1.548, 11.404], [-10.43, 1.548, 11.404], [-2.086, 4.645, 11.404], [0.0, 1.548, 11.41], [-4.172, 1.548, 11.41], [-8.344, 1.548, 11.41], [0.0, 4.645, 11.41], [-4.172, 4.645, 11.41], [-8.344, -1.548, 11.41], [-4.172, 3.097, 9.913], [-8.344, 3.097, 9.913], [0.0, 0.0, 9.913], [-4.172, 0.0, 9.913], [-8.344, 0.0, 9.913], [0.0, 3.097, 9.913], [-10.43, 3.097, 9.944], [-2.086, 0.0, 9.944], [-6.258, 0.0, 9.944], [-10.43, 0.0, 9.944], [-2.086, 3.097, 9.944], [-6.258, 3.097, 9.944], [-2.086, 1.548, 8.366], [-6.258, 1.548, 8.366], [-10.43, 1.548, 8.366], [-2.086, 4.645, 8.366], [-6.258, -1.548, 8.366], [-10.43, -1.548, 8.366], [-8.344, 1.548, 8.412], [0.0, 4.645, 8.412], [-4.172, 4.645, 8.412], [-8.344, -1.548, 8.412], [0.0, 1.548, 8.412], [-4.172, 1.548, 8.412], [0.0, 0.0, 7.16], [-4.172, 0.0, 7.16], [-8.344, 0.0, 7.16], [0.0, 3.097, 7.16], [-4.172, 3.097, 7.16], [-8.344, 3.097, 7.16], [-6.258, 0.0, 7.0], [-10.43, 0.0, 7.0], [-2.086, 3.097, 7.0], [-6.258, 3.097, 7.0], [-10.43, 3.097, 7.0], [-2.086, 0.0, 7.0]]}, "structure_after_dft": {"cell_A": [[0.0, 6.194, 0.0], [-12.516, -3.097, 0.0], [0.0, 0.0, 29.992]], "symbols": ["Ga", "Ga", "S", "S", "Ga", "Ga", "S", "S", "Ga", "Ga", "S", "S", "Ga", "Ga", "S", "S", "Ga", "Ga", "S", "S", "Ga", "Ga", "S", "S", "Ga", "Ga", "S", "S", "Ti", "Ti", "Ti", "Ti", "Ti", "Ti", "N", "N", "N", "N", "N", "N", "Ti", "Ti", "Ti", "Ti", "Ti", "Ti", "N", "N", "N", "N", "N", "N", "Ti", "Ti", "Ti", "Ti", "Ti", "Ti", "N", "N", "N", "N", "N", "N", "Ti", "Ti", "Ti", "Ti", "Ti", "Ti", "N", "N", "N", "N", "N", "N", "Ti", "Ti", "Ti", "Ti", "Ti", "Ti", "N", "N", "N", "N", "N", "N", "Ti", "Ti", "Ti", "Ti", "Ti", "Ti", "N", "N", "N", "N", "N", "N", "Ti", "Ti", "Ti", "Ti", "Ti", "Ti", "N", "N", "N", "N", "N", "N"], "positions_A": [[-15.893, -0.404, 21.78], [-15.856, -0.488, 19.34], [-15.883, 1.663, 22.758], [-16.206, 1.456, 17.942], [-12.371, -0.376, 21.988], [-12.41, -1.519, 19.947], [-12.351, 1.682, 22.979], [-12.431, 1.667, 17.947], [-13.974, 2.73, 21.656], [-14.216, 2.506, 19.206], [-14.223, 4.694, 22.931], [-14.066, 4.695, 18.335], [-8.801, -0.425, 21.828], [-8.918, -0.5, 19.409], [-8.771, 1.634, 22.83], [-8.69, 1.479, 18.004], [-10.643, 2.633, 21.725], [-10.687, 2.504, 19.262], [-10.508, 4.661, 22.905], [-10.676, 4.666, 18.398], [-5.156, -0.502, 21.662], [-5.3, -0.584, 19.216], [-5.214, 1.58, 22.694], [-5.071, 1.517, 18.186], [-7.02, 2.58, 21.661], [-6.991, 2.511, 19.203], [-6.955, 4.659, 22.705], [-7.22, 4.623, 18.228], [0.0, -0.05, 15.809], [-4.18, -0.023, 15.793], [-8.316, 0.033, 15.801], [-0.002, 3.158, 15.84], [-4.196, 3.124, 15.798], [-8.334, 3.068, 15.792], [-6.255, 0.001, 15.782], [-10.427, 0.009, 15.786], [-2.086, 3.105, 15.779], [-6.259, 3.096, 15.78], [-10.421, 3.099, 15.774], [-2.088, 0.001, 15.772], [-10.427, 1.549, 14.496], [-2.089, 4.647, 14.493], [-6.266, -1.547, 14.492], [-10.434, -1.54, 14.543], [-2.08, 1.555, 14.534], [-6.246, 1.55, 14.488], [-4.174, 4.645, 14.451], [-8.345, -1.548, 14.474], [0.0, 1.56, 14.492], [-4.169, 1.546, 14.47], [-8.34, 1.547, 14.452], [-0.0, 4.642, 14.453], [-8.344, 0.0, 12.984], [0.0, 3.097, 12.984], [-4.172, 3.097, 12.984], [-8.344, 3.097, 12.984], [0.0, 0.0, 12.984], [-4.172, 0.0, 12.984], [-2.086, 3.097, 12.913], [-6.258, 3.097, 12.913], [-10.43, 3.097, 12.913], [-2.086, 0.0, 12.913], [-6.258, 0.0, 12.913], [-10.43, 0.0, 12.913], [-6.258, -1.548, 11.46], [-10.43, -1.548, 11.46], [-2.086, 1.548, 11.46], [-6.258, 1.548, 11.46], [-10.43, 1.548, 11.46], [-2.086, 4.645, 11.46], [0.0, 1.548, 11.459], [-4.172, 1.548, 11.459], [-8.344, 1.548, 11.459], [0.0, 4.645, 11.459], [-4.172, 4.645, 11.459], [-8.344, -1.548, 11.459], [-4.172, 3.097, 9.954], [-8.344, 3.097, 9.954], [0.0, 0.0, 9.954], [-4.172, 0.0, 9.954], [-8.344, 0.0, 9.954], [0.0, 3.097, 9.954], [-10.43, 3.097, 10.0], [-2.086, 0.0, 10.0], [-6.258, 0.0, 10.0], [-10.43, 0.0, 10.0], [-2.086, 3.097, 10.0], [-6.258, 3.097, 10.0], [-2.086, 1.548, 8.39], [-6.258, 1.548, 8.39], [-10.43, 1.548, 8.39], [-2.086, 4.645, 8.39], [-6.258, -1.548, 8.39], [-10.43, -1.548, 8.39], [-8.344, 1.548, 8.471], [0.0, 4.645, 8.471], [-4.172, 4.645, 8.471], [-8.344, -1.548, 8.471], [0.0, 1.548, 8.471], [-4.172, 1.548, 8.471], [0.0, 0.0, 7.203], [-4.172, 0.0, 7.203], [-8.344, 0.0, 7.203], [0.0, 3.097, 7.203], [-4.172, 3.097, 7.203], [-8.344, 3.097, 7.203], [-6.258, 0.0, 7.054], [-10.43, 0.0, 7.054], [-2.086, 3.097, 7.054], [-6.258, 3.097, 7.054], [-10.43, 3.097, 7.054], [-2.086, 0.0, 7.054]]}}], "notes_on_the_results": {"notes": ["a bond in the sheet has changed by over 10%, so the barriers only say where the free sheet's edges would lie"]}, "run_times": ["starting structure from the learned potential PET-MAD, 2 runs (100 to 112 atoms): 61 to 74 s each on 16 vCPUs (AMD EPYC).", "r²SCAN+rVV10 relaxation in our DFT code, 2 runs (100 to 112 atoms): 699 to 1,978 s each on 60 vCPUs (AMD EPYC).", "r²SCAN+rVV10 single point in our DFT code, 2 runs (100 to 112 atoms): 152 to 159 s each on 60 vCPUs (AMD EPYC).", "r²SCAN+rVV10 single points on the whole and its two parts in our DFT code, 2 runs (100 to 112 atoms): 97 to 140 s each on 60 vCPUs (AMD EPYC)."]}